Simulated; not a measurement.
{"formula": "Ag2AuSbS4", "space_group": "Pmn2_1", "property": "Mössbauer parameters", "of": {"nucleus": "121Sb"}, "method": {"name": "r²SCAN", "program": "dft", "known_error": "In our tests its isomer shifts missed 16 measured ones by 0.5 mm/s on average, and its quadrupole couplings missed 83 measured ones of various elements, three of them Sb's, by 10% in the median."}, "notes": ["The parameters are for atoms at rest. Velocities are for the γ ray of 37.13 keV. The coupling is eQVzz, for the ground level's tabulated quadrupole moment Q of −543 mb (Stone, IAEA, INDC(NDS)-0833, 2021).", "The isomer shift is against InSb, from the density at the nucleus by a straight line that is fitted to the measured shifts of 16 sites. In our tests that line put InSb itself at +0.47 mm/s, and not at zero. How well it ranks similar crystals hasn't been tested.", "Spin–orbit coupling is left out, which can move the gradients at and beside Au and Sb. In our tests it moved some heavy elements' by next to nothing, and Bi's in Bi₂Se₃ by over half.", "The remaining notes are on the crystal's structure and ground state.", "r²SCAN puts Cu's and Ag's filled d levels too high, so such a compound's gap is typically 0.6 to 1.1 eV too narrow, and can close."], "caution": "The crystal's structure or ground state is in some doubt; see the notes after the results.", "values": {"sites": {"Sb": {"isomer_shift_mm_per_s": 1.08, "quadrupole_coupling_mm_per_s": 3.8, "Vzz_1e21_V_per_m2": -8.66, "asymmetry": 0.78, "Vzz_axis": "at 27° to its shortest bond (to S)"}}}, "structure": {"cell": {"a": 7.92, "b": 7.281, "c": 6.639}, "sites": [["Ag", "4b", 0.2748, 0.2136, 0], ["Au", "2a", 0, 0.794, -0.0907], ["Sb", "2a", 0, 0.3299, 0.5019], ["S", "2a", 0, 0.3578, 0.8514], ["S", "2a", 0, 0.6056, 0.3158], ["S", "4b", 0.2189, 0.13, 0.3688]], "relaxed_in": "r²SCAN", "starting_structure": "a calculated one from the Alexandria database"}, "ground_state": {"method": "r²SCAN", "program": "dft", "energy_above_hull_meV_per_atom": 85, "magnetic_order": "none"}, "notes_on_the_results": {"notes": ["By Löwdin's projections, Sb's valence shell holds 1.42 s and 2.46 p electrons, of which the p orbital along the axis of Vzz holds 0.83 electrons, and the two across it 0.82 each on average. These counts move charge from anions to cations, so they compare only between sites with like neighbours, and to about 0.03 electron. In our tests an imbalance of under 0.2 electron followed the gradient poorly. In a few test crystals an s electron was worth about −19 mm/s of shift, and a p electron +1.", "The remaining notes are on the crystal's structure and ground state.", "The crystal's relaxation moved far from the starting structure."]}, "run_times": {"this_property": ["r²SCAN single point with electric field gradients (16 atoms, 120 k-points): 39 s on 4 vCPUs (AMD EPYC).", "r²SCAN single point (16 atoms, 120 k-points): 51 s on 4 vCPUs (AMD EPYC).", "Together these used 6.0 vCPU-minutes."]}}